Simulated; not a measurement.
{"formula": "C11H12F6", "space_group": "P-1", "property": "effective masses", "method": {"name": "r²SCAN+rVV10 without spin–orbit coupling or phonons, as the bare bands' conductivity masses, averaged over each edge's carriers at 300 K", "program": "The DFT code and BoltzTraP2 26.3.1"}, "notes": ["A carrier's mass is the harmonic mean over directions.", "The distance to the next band is the least at one k-point, among the states within 0.1 eV of the edge.", "A density-of-states mass gives the effective density of states at 300 K, and can lie under the conductivity mass where a band isn't parabolic.", "Values are capped at 50 mₑ. A heavier mass is only rough, and the interpolation's noise can make it far too light.", "Coordinates of k are in the reciprocal axes of the conventional cell.", "The remaining notes are on the crystal's structure and ground state.", "In a crystal of molecules, the gap in r²SCAN+rVV10 was typically 35 to 45% narrower than by G₀W₀ in our tests."], "values": {"electron_mass_mₑ": 19, "electron_masses_by_direction_mₑ": {"at 2° from a": 6.8, "at 6° from c": "over 50", "at 5° from the normal to the ac plane": "over 50"}, "electron_density_of_states_mass_mₑ": 12, "effective_density_of_conduction_states_at_300_K_per_cm3": 1.1e+21, "conduction_bottom_at": "zone-boundary point k = (0, 0.5, 0.5)", "distance_to_the_next_conduction_band_eV": 0.05, "hole_mass_mₑ": 16, "hole_masses_by_direction_mₑ": {"along a": 5.3, "at 6° from [011]": "over 50", "at 21° from [01−1]": "over 50"}, "hole_density_of_states_mass_mₑ": 9.5, "effective_density_of_valence_states_at_300_K_per_cm3": 7.4e+20, "valence_top_at": "zone-boundary point k = (0.5, 0, 0)", "distance_to_the_next_valence_band_eV": 0.09}, "structure": {"cell": {"a": 4.772, "b": 9.45, "c": 12.211, "alpha": 74.61, "beta": 91.13, "gamma": 77.4}, "sites": [["C", "2i", 0.0215, 0.4427, 0.3034], ["C", "2i", 0.0412, 0.5921, 0.2321], ["C", "2i", 0.1375, 0.1606, 0.3702], ["C", "2i", 0.1401, 0.3005, 0.7329], ["C", "2i", 0.175, 0.5385, 0.6204], ["C", "2i", 0.2011, 0.2997, 0.2884], ["C", "2i", 0.2223, 0.773, 0.0737], ["C", "2i", 0.2337, 0.6093, 0.1369], ["C", "2i", 0.2942, 0.374, 0.6364], ["C", "2i", 0.2929, 0.0166, 0.3481], ["C", "2i", 0.3776, 0.7861, 0.9674], ["H", "2i", 0.0007, 0.8372, 0.0477], ["H", "2i", 0.0916, 0.8376, 0.6367], ["H", "2i", 0.1664, 0.2962, 0.2005], ["H", "2i", 0.1737, 0.1797, 0.7674], ["H", "2i", 0.174, 0.5505, 0.0769], ["H", "2i", 0.1972, 0.1539, 0.4585], ["H", "2i", 0.2374, 0.626, 0.5553], ["H", "2i", 0.2548, 0.3419, 0.5584], ["H", "2i", 0.321, 0.8283, 0.1268], ["H", "2i", 0.4294, 0.3, 0.3001], ["H", "2i", 0.4564, 0.5514, 0.1698], ["H", "2i", 0.5294, 0.3418, 0.6553], ["F", "2i", 0.2055, 0.0024, 0.2468], ["F", "2i", 0.2526, 0.8945, 0.4285], ["F", "2i", 0.2597, 0.7313, 0.8906], ["F", "2i", 0.3773, 0.9309, 0.914], ["F", "2i", 0.3429, 0.2903, 0.012], ["F", "2i", 0.4181, 0.9973, 0.6512]], "relaxed_in": "r²SCAN+rVV10", "starting_structure": "a measured one from the Crystallography Open Database"}, "ground_state": {"method": "r²SCAN+rVV10", "program": "dft", "energy_above_hull_meV_per_atom": 180, "magnetic_order": "none"}, "notes_on_the_results": {"notes": ["Electrons, whose edge lies at the zone-boundary point k = (0, 0.5, 0.5): 6.85 mₑ at 2° from a, 96 at 6° from c and 360 at 5° from the normal to the ac plane, with a harmonic mean of 18.8. Their density-of-states mass, with all bands and valleys, is 12.1 mₑ. At the edge's own wavevector, the next band lies 0.07 eV higher. Among the states within 0.1 eV of the edge, that vertical distance falls to about 0.05 eV.", "Holes, whose edge lies at the zone-boundary point k = (0.5, 0, 0): 5.34 mₑ along a, 300 at 6° from [011] and 540 at 21° from [01−1], with a harmonic mean of 15.6. Their density-of-states mass, with all bands and valleys, is 9.55 mₑ. At the edge's own wavevector, the next band lies 0.17 eV lower. Among the states within 0.1 eV of the edge, that vertical distance falls to about 0.09 eV.", "The remaining notes are on the crystal's structure and ground state.", "Its volume ends 7% smaller than in the measured structure from which it began. The calculation leaves out thermal and zero-point expansion."], "on_the_method": {"known_error": "We have no test on crystals of molecules or on bands as narrow as its electrons' and holes', whose masses depend strongly on the functional, and whose real carriers often hop as small polarons."}}, "run_times": {"this_property": ["r²SCAN+rVV10 single point with band energies, 5 runs (58 atoms, 24 k-points): from 10 s (bands at 1 k-point) to 2.2 min (bands at 320 k-points) on 16 vCPUs (Intel Xeon), summing to 4.6 min.", "BoltzTraP2, band interpolation and Boltzmann transport (58 atoms, 4 bands, 173 irreducible k-points): 2 s on 4 vCPUs (AMD EPYC).", "Together these used 74 vCPU-minutes."]}}